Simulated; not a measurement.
{"formula": "Ti10Si7", "space_group": "P-31m", "property": "relaxed structure and formation energy", "method": {"name": "r²SCAN", "program": "dft", "known_error": "On alloys and other crystals with few anions or none in our tests, it missed measured formation enthalpies by 0.05 eV per atom and volumes by 1.5% on average. Its competing phases and elements may have used one too. Put on one zero, their energies agreed within 0.13 meV per atom in nine of ten, but about one magnetic run in fifty ended in another state."}, "notes": ["A learned potential took the relaxation's first steps, and DFT finished it. No distortion of lower symmetry was looked for, except any that an order of spins or orbitals brings, so the crystal may be unstable against one.", "The hull is built from a list of measured and predicted phases of these elements, in the same method. Most of those were relaxed by a learned potential and then loosely by DFT, which in a few left the potential's cell as it was.", "In our tests the cohesive energies of 22 transition metals missed by 0.4 eV per atom on average, and a compound carries its elements' errors in proportion.", "The states at the Fermi level are averaged over about 0.1 eV.", "A label such as Ti1 counts that element's sites, in the structure's order.", "The formation energy is relative to ω-Ti (lower in r²SCAN than its usual form) and diamond Si.", "Our list of phases has no other structure of this formula, so none was compared."], "caution": "Some of these results are doubtful; see the notes after them.", "structure": {"cell": {"a": 7.553, "c": 5.218}, "sites": [["Ti", "2c", "1/3", "2/3", 0], ["Ti", "2d", "1/3", "2/3", 0.5], ["Ti", "6k", 0.2656, 0, 0.2624], ["Si", "1a", 0, 0, 0], ["Si", "6k", 0.3902, 0, 0.7559]], "relaxed_in": "r²SCAN", "before_relaxation": {"source": "a guess, made by putting other elements into a known structure and scaling its cell", "space_group": "P-31m", "cell": {"a": 7.671, "c": 5.208}, "sites": [["Ti", "2c", "1/3", "2/3", 0], ["Ti", "2d", "1/3", "2/3", 0.5], ["Ti", "6k", 0.2719, 0, 0.2649], ["Si", "1a", 0, 0, 0], ["Si", "6k", 0.3846, 0, 0.7553]]}}, "values": {"formation_energy_eV_per_atom": -0.777, "energy_above_hull_meV_per_atom": 34, "cohesive_energy_eV_per_atom": 5.45, "band_gap_eV": 0.0, "states_at_fermi_level_per_eV_per_atom": 0.46, "unenhanced_sommerfeld_coefficient_mJ_per_K2_per_mol_of_atoms": 1.09, "density_g_per_cm3": 4.35, "volume_Å3_per_atom": 15.17, "magnetic_order": "antiferromagnetic", "kind_of_order_is_decided_in_this_method": true, "net_moment_μB_per_formula_unit": 0.0, "dimensions_of_bonding": 3, "is_polar": false, "nearest_neighbours_Å": {"Ti–Si": 2.43, "Ti–Ti": 2.61}, "neighbours": {"Ti1": "8 Ti (2 at 2.61 and 6 at 3.12 Å) and 6 Si at 2.66 Å", "Ti2": "8 Ti (2 at 2.61 and 6 at 3.07 Å) and 6 Si at 2.69 Å", "Ti3": "6 Si at 2.43 to 2.81 Å and 10 Ti at 3.07 to 3.47 Å", "Si1": "6 Ti at 2.43 Å [octahedron]", "Si2": "9 Ti at 2.60 to 2.81 Å"}, "shortest_distances_of_other_pairs_Å": {"Si–Si": 3.04}, "lowest_mixture_of_other_formulas": [{"formula": "Ti5Si4", "space_group": "P4_12_12", "share_of_atoms": 0.529, "formation_energy_eV_per_atom": -0.819, "structure_is_from": "the Materials Project"}, {"formula": "Ti5Si3", "space_group": "P6_3/mcm", "share_of_atoms": 0.471, "formation_energy_eV_per_atom": -0.802, "structure_is_from": "the Materials Project"}], "energy_above_that_mixture_meV_per_atom": 34}, "notes_on_the_results": {"notes": ["Only some starts reach its moments, and DFT often gives such a metal moments that the real one lacks, so this one's may not be real."]}, "run_times": {"relaxation_and_ground_state": ["The learned potential PET-MAD, first guess at the structure, which DFT may not use (17 atoms): 12 s on 4 vCPUs (AMD EPYC).", "r²SCAN single point, 4 runs (17 atoms): from 13 s (175 k-points, light settings) to 22 s (192 k-points, light settings) on 4 vCPUs (AMD EPYC), summing to 73 s.", "r²SCAN single point, 11 runs: from 9 s (17 atoms, 490 k-points) to 68 s (34 atoms, 100 k-points, spin-polarised, light settings) on 16 vCPUs (AMD EPYC), summing to 4.3 min.", "r²SCAN relaxation (17 atoms, 175 k-points, 5 steps): 10 s on 16 vCPUs (AMD EPYC).", "r²SCAN single point with band energies (34 atoms, 245 k-points, bands at 70 k-points, spin-polarised): 1.8 min on 16 vCPUs (AMD EPYC).", "Together these used 1.8 vCPU-hours."]}}